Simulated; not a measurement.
{"material": "Rh(001) on BN(0001) (layered boron nitride structure)", "family": "metal films on covalent crystals", "design": {"metal": "Rh(001)", "substrate": "hBN(0001)"}, "interface": "Rh(001) on BN(0001) (layered boron nitride structure)", "metal_structure": "fcc", "model": "A clean film on a clean face, at 0 K. It is strained to a common cell with at least six of its atoms to a layer, and never to a smaller one or a multiple of that, even where the two lattices match, so it usually meets the face at many different sites. The work of adhesion is the work to part them, or twice the metal's surface energy if that is less. The contact angle follows from it by the Young–Dupré equation.", "method": "r²SCAN+rVV10 with PAW at 450 eV, in the DFT code. The learned potential PET-MAD searched for the face's reconstruction and the film's placing, and DFT relaxed the lowest that it found, with the ceramic's lower half held and the film's outer layers rigid. There is no dipole correction. Each material's crystal and surface energy, and an insulator's band edges, were calculated once beforehand, and aren't among this design's timed runs.", "check_against_measurements": {"summary": "This method failed its check. The work of adhesion was compared with published wetting, mostly read at second hand. Nearly all is of liquid drops, whose works were divided by 0.78, the median ratio of the liquids' measured tensions to the calculated surface energies. On 27 pairs, changes were 0.65 J/m² off, where 0.45 was allowed and predicting none gives 0.61, and the values were 0.7 J/m² too high on average, perhaps because the measured faces were oxidised. Changes of metal on one crystal were 0.44 off, against 0.70, and changes of crystal 0.92, against 0.36. The angle was not scored, and the height and the barrier are unchecked. Only six of the listed crystals were compared, and no film of Sb, Bi or a compound.", "properties": {}}, "work_of_adhesion_J_per_m2": 0.59, "work_to_part_J_per_m2": 0.59, "work_to_part_before_sides_relax_J_per_m2": 0.66, "work_to_part_by_PET_MAD_J_per_m2": 0.15, "given_back_as_sides_relax_J_per_m2": {"film": 0.03, "ceramic": 0.05}, "contact_angle_degrees": 144, "metal_surface_energy_J_per_m2": 3.08, "ceramic_surface_energy_mean_of_both_faces_J_per_m2": 0.2, "first_layer_above_highest_ceramic_atom_angstrom": 2.59, "first_layer_to_nearest_ceramic_atom": {"Rh–B": {"least_angstrom": 2.76, "mean_angstrom": 3.01, "film_atoms": 11, "film_atoms_near_the_least": 9, "near_means_within_angstrom": 0.35}, "Rh–N": {"least_angstrom": 2.45, "mean_angstrom": 3.02, "film_atoms": 11, "film_atoms_near_the_least": 1, "near_means_within_angstrom": 0.35}}, "in_the_top_angstrom_of_a_cell_of_the_bare_face": "1 N and 1 B", "area_angstrom2": 75.8, "film_principal_strains": [0.0289, -0.0665], "angle_as_laid_between_film_shortest_in_plane_bond_and_face_shortest_repeat_degrees": 12.7, "k_mesh": [3, 3, 1], "electron_barrier_with_HSE06_edges_eV": 3.1, "ceramic_HSE06_gap_on_its_mesh_eV": 5.73, "barrier_range_over_the_middle_atoms_eV": 0.17, "barrier_definition": "The bulk's HSE06 conduction edge, lined up on the electrostatic potential at the slab's middle atoms, less the slab's r²SCAN+rVV10 Fermi level. The range is the span of those atoms' line-ups. That span is between single sites of a thin, relaxed slab, and isn't the mean's error. In 173 test designs the innermost atoms alone moved the mean by at most about 0.25 eV.", "bulk_HSE06_and_r2SCAN_edges_seconds_on_16_CPUs": 17, "structure_relaxed_by_PET_MAD": {"cell_angstrom": [[-7.502, -4.331, 0.0], [2.501, -8.662, 0.0], [0.0, 0.0, 30.021]], "elements": ["B", "B", "B", "B", "B", "B", "B", "B", "B", "B", "B", "B", "B", "B", "N", "N", "N", "N", "N", "N", "N", "N", "N", "N", "N", "N", "N", "N", "B", "B", "B", "B", "B", "B", "B", "B", "B", "B", "B", "B", "B", "B", "N", "N", "N", "N", "N", "N", "N", "N", "N", "N", "N", "N", "N", "N", "B", "B", "B", "B", "B", "B", "B", "B", "B", "B", "B", "B", "B", "B", "N", "N", "N", "N", "N", "N", "N", "N", "N", "N", "N", "N", "N", "N", "B", "B", "B", "B", "B", "B", "B", "B", "B", "B", "B", "B", "B", "B", "N", "N", "N", "N", "N", "N", "N", "N", "N", "N", "N", "N", "N", "N", "Rh", "Rh", "Rh", "Rh", "Rh", "Rh", "Rh", "Rh", "Rh", "Rh", "Rh", "Rh", "Rh", "Rh", "Rh", "Rh", "Rh", "Rh", "Rh", "Rh", "Rh", "Rh", "Rh", "Rh", "Rh", "Rh", "Rh", "Rh", "Rh", "Rh", "Rh", "Rh", "Rh", "Rh", "Rh", "Rh", "Rh", "Rh", "Rh", "Rh", "Rh", "Rh", "Rh", "Rh"], "positions_angstrom": [[-2.49, -10.101, 5.502], [-3.741, -7.936, 5.502], [-4.991, -5.77, 5.502], [-1.24, -7.936, 5.502], [-2.49, -5.77, 5.502], [-3.741, -3.605, 5.502], [1.26, -7.936, 5.502], [0.01, -5.77, 5.502], [-1.24, -3.605, 5.502], [-2.49, -1.439, 5.502], [-4.991, -10.101, 5.502], [-6.241, -7.936, 5.502], [0.01, -1.439, 5.502], [-6.241, -3.605, 5.502], [-3.74, -9.38, 5.5], [-4.991, -7.214, 5.5], [-6.241, -5.048, 5.5], [-2.49, -7.214, 5.5], [-3.74, -5.048, 5.5], [-4.991, -2.883, 5.5], [0.01, -7.214, 5.5], [-1.24, -5.048, 5.5], [-2.49, -2.883, 5.5], [-1.24, -9.38, 5.5], [1.26, -5.048, 5.5], [0.01, -2.883, 5.5], [-1.24, -0.718, 5.5], [-4.991, -11.545, 5.5], [-3.751, -9.384, 8.813], [-5.001, -7.218, 8.813], [-6.251, -5.053, 8.813], [-2.5, -7.218, 8.813], [-3.751, -5.053, 8.813], [-5.001, -2.887, 8.813], [0.0, -7.218, 8.813], [-1.25, -5.053, 8.813], [-2.5, -2.887, 8.813], [-1.25, -9.384, 8.813], [1.25, -5.053, 8.813], [0.0, -2.887, 8.813], [-1.25, -0.722, 8.813], [-5.001, -11.549, 8.813], [-2.5, -10.106, 8.813], [-3.751, -7.94, 8.813], [-5.001, -5.775, 8.813], [-1.25, -7.94, 8.813], [-2.5, -5.775, 8.813], [-3.751, -3.609, 8.813], [1.25, -7.94, 8.813], [0.0, -5.775, 8.813], [-1.25, -3.609, 8.813], [-2.5, -1.444, 8.813], [-5.001, -10.106, 8.813], [-6.251, -7.94, 8.813], [0.0, -1.444, 8.813], [-6.251, -3.609, 8.813], [-2.502, -10.108, 12.386], [-3.752, -7.942, 12.405], [-5.003, -5.776, 12.414], [-1.252, -7.942, 12.393], [-2.502, -5.777, 12.413], [-3.752, -3.611, 12.399], [1.248, -7.942, 12.386], [-0.002, -5.777, 12.395], [-1.252, -3.611, 12.393], [-2.502, -1.446, 12.381], [-5.003, -10.108, 12.391], [-6.253, -7.942, 12.401], [-0.002, -1.446, 12.393], [-6.253, -3.611, 12.393], [-3.753, -9.386, 12.393], [-5.003, -7.22, 12.411], [-6.253, -5.055, 12.398], [-2.503, -7.22, 12.41], [-3.753, -5.055, 12.423], [-5.003, -2.889, 12.388], [-0.002, -7.22, 12.389], [-1.253, -5.055, 12.4], [-2.503, -2.889, 12.387], [-1.252, -9.386, 12.38], [1.248, -5.055, 12.393], [-0.002, -2.889, 12.392], [-1.252, -0.724, 12.382], [-5.003, -11.551, 12.387], [-3.74, -9.437, 16.227], [-5.015, -7.27, 16.376], [-6.259, -5.089, 16.225], [-2.461, -7.27, 16.441], [-3.735, -5.088, 16.607], [-5.004, -2.919, 16.308], [0.017, -7.256, 16.073], [-1.215, -5.088, 16.234], [-2.468, -2.918, 16.256], [-1.23, -9.42, 16.212], [1.261, -5.094, 16.056], [0.012, -2.926, 16.064], [-1.233, -0.761, 16.019], [-4.988, -11.591, 16.03], [-2.488, -10.143, 16.181], [-3.739, -7.987, 16.4], [-5.015, -5.818, 16.444], [-1.231, -7.979, 16.16], [-2.455, -5.813, 16.471], [-3.734, -3.637, 16.428], [1.267, -7.98, 15.954], [0.016, -5.813, 16.009], [-1.236, -3.649, 16.087], [-2.481, -1.484, 16.101], [-4.984, -10.144, 16.046], [-6.237, -7.98, 16.076], [0.015, -1.483, 15.996], [-6.24, -3.647, 16.119], [-7.166, -11.605, 18.807], [-5.393, -9.658, 18.81], [-3.548, -7.768, 18.644], [-9.236, -10.027, 18.667], [-6.916, -15.116, 18.815], [-5.126, -13.176, 18.836], [-3.333, -11.198, 18.849], [-8.96, -13.588, 18.838], [-7.39, -8.027, 18.809], [-3.024, -14.708, 18.647], [-8.74, -17.014, 18.646], [-9.135, -11.779, 20.674], [-7.331, -9.831, 20.673], [-5.48, -7.836, 20.66], [-3.659, -5.876, 20.632], [-8.894, -15.336, 20.725], [-7.073, -13.361, 20.711], [-5.257, -11.398, 20.714], [-3.435, -9.411, 20.707], [-6.846, -16.912, 20.668], [-5.009, -14.936, 20.701], [-3.196, -12.985, 20.694], [-7.187, -11.592, 22.627], [-5.369, -9.623, 22.627], [-3.55, -7.655, 22.627], [-9.233, -10.017, 22.627], [-6.96, -15.136, 22.627], [-5.142, -13.167, 22.627], [-3.323, -11.198, 22.627], [-9.006, -13.561, 22.627], [-7.415, -8.048, 22.627], [-3.096, -14.742, 22.627], [-8.779, -17.104, 22.627], [-9.12, -11.789, 24.521], [-7.301, -9.82, 24.521], [-5.482, -7.852, 24.521], [-3.664, -5.883, 24.521], [-8.892, -15.332, 24.521], [-7.074, -13.364, 24.521], [-5.255, -11.395, 24.521], [-3.437, -9.426, 24.521], [-6.846, -16.907, 24.521], [-5.028, -14.939, 24.521], [-3.209, -12.97, 24.521]]}, "structure_relaxed_by_DFT": {"cell_angstrom": [[-7.502, -4.331, 0.0], [2.501, -8.662, 0.0], [0.0, 0.0, 30.021]], "elements": ["B", "B", "B", "B", "B", "B", "B", "B", "B", "B", "B", "B", "B", "B", "N", "N", "N", "N", "N", "N", "N", "N", "N", "N", "N", "N", "N", "N", "B", "B", "B", "B", "B", "B", "B", "B", "B", "B", "B", "B", "B", "B", "N", "N", "N", "N", "N", "N", "N", "N", "N", "N", "N", "N", "N", "N", "B", "B", "B", "B", "B", "B", "B", "B", "B", "B", "B", "B", "B", "B", "N", "N", "N", "N", "N", "N", "N", "N", "N", "N", "N", "N", "N", "N", "B", "B", "B", "B", "B", "B", "B", "B", "B", "B", "B", "B", "B", "B", "N", "N", "N", "N", "N", "N", "N", "N", "N", "N", "N", "N", "N", "N", "Rh", "Rh", "Rh", "Rh", "Rh", "Rh", "Rh", "Rh", "Rh", "Rh", "Rh", "Rh", "Rh", "Rh", "Rh", "Rh", "Rh", "Rh", "Rh", "Rh", "Rh", "Rh", "Rh", "Rh", "Rh", "Rh", "Rh", "Rh", "Rh", "Rh", "Rh", "Rh", "Rh", "Rh", "Rh", "Rh", "Rh", "Rh", "Rh", "Rh", "Rh", "Rh", "Rh", "Rh"], "positions_angstrom": [[-2.49, -10.101, 5.502], [-3.741, -7.936, 5.502], [-4.991, -5.77, 5.502], [-1.24, -7.936, 5.502], [-2.49, -5.77, 5.502], [-3.741, -3.605, 5.502], [1.26, -7.936, 5.502], [0.01, -5.77, 5.502], [-1.24, -3.605, 5.502], [-2.49, -1.439, 5.502], [-4.991, -10.101, 5.502], [-6.241, -7.936, 5.502], [0.01, -1.439, 5.502], [-6.241, -3.605, 5.502], [-3.74, -9.38, 5.5], [-4.991, -7.214, 5.5], [-6.241, -5.048, 5.5], [-2.49, -7.214, 5.5], [-3.74, -5.048, 5.5], [-4.991, -2.883, 5.5], [0.01, -7.214, 5.5], [-1.24, -5.048, 5.5], [-2.49, -2.883, 5.5], [-1.24, -9.38, 5.5], [1.26, -5.048, 5.5], [0.01, -2.883, 5.5], [-1.24, -0.718, 5.5], [-4.991, -11.545, 5.5], [-3.751, -9.384, 8.813], [-5.001, -7.218, 8.813], [-6.251, -5.053, 8.813], [-2.5, -7.218, 8.813], [-3.751, -5.053, 8.813], [-5.001, -2.887, 8.813], [0.0, -7.218, 8.813], [-1.25, -5.053, 8.813], [-2.5, -2.887, 8.813], [-1.25, -9.384, 8.813], [1.25, -5.053, 8.813], [0.0, -2.887, 8.813], [-1.25, -0.722, 8.813], [-5.001, -11.549, 8.813], [-2.5, -10.106, 8.813], [-3.751, -7.94, 8.813], [-5.001, -5.775, 8.813], [-1.25, -7.94, 8.813], [-2.5, -5.775, 8.813], [-3.751, -3.609, 8.813], [1.25, -7.94, 8.813], [0.0, -5.775, 8.813], [-1.25, -3.609, 8.813], [-2.5, -1.444, 8.813], [-5.001, -10.106, 8.813], [-6.251, -7.94, 8.813], [0.0, -1.444, 8.813], [-6.251, -3.609, 8.813], [-2.491, -10.124, 12.131], [-3.741, -7.958, 12.13], [-4.992, -5.792, 12.137], [-1.24, -7.958, 12.118], [-2.491, -5.793, 12.131], [-3.741, -3.627, 12.135], [1.26, -7.958, 12.11], [0.01, -5.793, 12.111], [-1.241, -3.627, 12.12], [-2.491, -1.462, 12.119], [-4.992, -10.124, 12.12], [-6.242, -7.958, 12.12], [0.009, -1.462, 12.12], [-6.242, -3.627, 12.13], [-3.741, -9.402, 12.132], [-4.991, -7.236, 12.135], [-6.242, -5.071, 12.131], [-2.491, -7.236, 12.13], [-3.741, -5.07, 12.145], [-4.991, -2.905, 12.14], [0.009, -7.237, 12.107], [-1.241, -5.071, 12.119], [-2.491, -2.905, 12.128], [-1.241, -9.402, 12.123], [1.26, -5.071, 12.113], [0.01, -2.906, 12.117], [-1.241, -0.74, 12.113], [-4.991, -11.567, 12.119], [-3.774, -9.464, 15.476], [-5.03, -7.299, 15.476], [-6.28, -5.129, 15.447], [-2.516, -7.298, 15.482], [-3.771, -5.144, 15.62], [-5.034, -2.963, 15.604], [-0.021, -7.295, 15.349], [-1.266, -5.13, 15.405], [-2.507, -2.963, 15.563], [-1.269, -9.46, 15.485], [1.225, -5.131, 15.351], [-0.023, -2.962, 15.363], [-1.27, -0.799, 15.367], [-5.024, -11.627, 15.37], [-2.522, -10.185, 15.504], [-3.773, -8.016, 15.52], [-5.029, -5.855, 15.536], [-1.27, -8.02, 15.388], [-2.52, -5.852, 15.472], [-3.769, -3.692, 15.725], [1.23, -8.018, 15.312], [-0.022, -5.852, 15.306], [-1.272, -3.687, 15.392], [-2.519, -1.524, 15.451], [-5.022, -10.182, 15.378], [-6.274, -8.017, 15.349], [-0.022, -1.52, 15.334], [-6.273, -3.685, 15.435], [-7.173, -11.564, 18.347], [-5.37, -9.605, 18.342], [-3.538, -7.653, 18.288], [-9.218, -9.985, 18.336], [-6.932, -15.101, 18.34], [-5.135, -13.135, 18.354], [-3.317, -11.176, 18.357], [-8.982, -13.524, 18.346], [-7.395, -8.02, 18.34], [-3.082, -14.713, 18.318], [-8.741, -17.037, 18.146], [-9.123, -11.759, 20.232], [-7.302, -9.796, 20.232], [-5.468, -7.817, 20.225], [-3.654, -5.831, 20.176], [-8.887, -15.318, 20.216], [-7.07, -13.337, 20.238], [-5.24, -11.365, 20.24], [-3.425, -9.395, 20.236], [-6.841, -16.876, 20.221], [-5.012, -14.908, 20.228], [-3.198, -12.945, 20.23], [-7.18, -11.564, 22.167], [-5.362, -9.595, 22.167], [-3.543, -7.626, 22.167], [-9.226, -9.989, 22.167], [-6.953, -15.107, 22.167], [-5.134, -13.138, 22.167], [-3.316, -11.17, 22.167], [-8.999, -13.532, 22.167], [-7.408, -8.02, 22.167], [-3.088, -14.713, 22.167], [-8.772, -17.076, 22.167], [-9.112, -11.76, 24.061], [-7.294, -9.792, 24.061], [-5.475, -7.823, 24.061], [-3.657, -5.854, 24.061], [-8.885, -15.304, 24.061], [-7.067, -13.335, 24.061], [-5.248, -11.367, 24.061], [-3.43, -9.398, 24.061], [-6.839, -16.879, 24.061], [-5.021, -14.91, 24.061], [-3.202, -12.942, 24.061]]}, "notes_on_the_results": {"warnings": ["The ceramic's top, from which the height is taken, is at its highest N, and 0.32 Å above the bare face's. Of the atoms in its outer 1 Å, 4 of 14 N have risen by 0.10 to 0.33 Å and 3 of 14 B have risen by 0.17 to 0.22 Å. The rest have kept their heights within 0.1 Å.", "The ceramic itself would cleave for less than the work of adhesion, at 0.40 J/m²."]}, "run_times": ["search of a film's placings with PET-MAD (156 atoms): 127 s on 16 vCPUs (AMD EPYC).", "r²SCAN+rVV10 relaxation of a slab, 5 runs (44 to 156 atoms): 22 to 1,395 s each on 16 vCPUs (AMD EPYC, Intel Xeon).", "r²SCAN+rVV10 levels of a slab (156 atoms): 100 s on 16 vCPUs (Intel Xeon)."]}